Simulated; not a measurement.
{"formula": "Li4Mg2HgGa", "space_group": "P-4m2", "property": "electric field gradients and quadrupole couplings", "method": {"name": "r²SCAN", "program": "dft", "known_error": "These runs use's own PAW data, which differ from the ground state's."}, "notes": ["The gradients are for atoms at rest. Vzz is the tensor's principal value of largest size. A coupling is the size of eQVzz/h, for the isotope's tabulated quadrupole moment Q (Stone, IAEA, INDC(NDS)-0833, 2021). A site's number counts its element's sites in the structure's order.", "Spin–orbit coupling is left out, which can move the gradients at and beside Hg. In our tests it moved some heavy elements' by next to nothing, and Bi's in Bi₂Se₃ by over half.", "We haven't compared a gradient at Hg with measurement, so the known error doesn't cover it."], "caution": "Some of these results are doubtful; see the notes after them.", "values": {"sites": {"Li1": {"Vzz_1e21_V_per_m2": 0.0}, "Li2": {"Vzz_1e21_V_per_m2": 0.0}, "Li3": {"Vzz_1e21_V_per_m2": -0.01}, "Mg": {"Vzz_1e21_V_per_m2": -0.21, "asymmetry": 0.92, "isotope": "25Mg", "quadrupole_coupling_size_MHz": 1.02, "highest_NQR_line_MHz": 0.272}, "Hg": {"Vzz_1e21_V_per_m2": -4.72, "asymmetry": 0.0, "Vzz_axis": "along c", "isotope": "201Hg", "quadrupole_coupling_size_MHz": 44.2, "highest_NQR_line_MHz": 22.1}, "Ga": {"Vzz_1e21_V_per_m2": 1.54, "asymmetry": 0.0, "isotope": "69Ga", "quadrupole_coupling_size_MHz": 6.36, "highest_NQR_line_MHz": 3.18}}}, "structure": {"cell": {"a": 4.633, "c": 6.589}, "sites": [["Li", "1a", 0, 0, 0], ["Li", "1c", 0.5, 0.5, 0.5], ["Li", "2g", 0, 0.5, 0.2576], ["Mg", "2g", 0, 0.5, 0.7414], ["Hg", "1b", 0.5, 0.5, 0], ["Ga", "1d", 0, 0, 0.5]], "relaxed_in": "r²SCAN", "starting_structure": "a calculated one from the Open Quantum Materials Database"}, "ground_state": {"method": "r²SCAN", "program": "dft", "energy_above_hull_meV_per_atom": 7, "magnetic_order": "none"}, "notes_on_the_results": {"notes": ["At Li1 and Li2, Vzz is under 0.005 in size, and is counted as zero.", "At Li3, Mg and Ga, a coarser mesh of k-points may change the gradient by up to a quarter, or by 0.04 × 10²¹ V/m² where it is small.", "At Li3 the asymmetry comes out as 0.69, and 7Li's coupling and highest NQR line as 0.01 and 0.005 MHz. Only Vzz is given as a value, and it shows only that the gradient is near zero, since in a metal so small a one may be mostly the k-mesh's noise.", "Where the asymmetry is near 1, Vzz's sign and axis say little."]}, "run_times": {"this_property": ["r²SCAN single point with electric field gradients (8 atoms, 2,704 k-points): 1.7 min on 4 vCPUs (Intel Xeon).", "r²SCAN single point with electric field gradients on a coarser k-mesh as a check (8 atoms, 1,372 k-points): 14 s on 4 vCPUs (AMD EPYC).", "Together these used 7.8 vCPU-minutes."]}}